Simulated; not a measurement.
{"formula": "YCrB4", "space_group": "Pbam", "property": "magnetic moments under pressure", "method": {"name": "r²SCAN, from cells of slightly less and more volume with the shape and atoms relaxed, at 0 K", "program": "dft", "known_error": "In our tests of r²SCAN on three strongly magnetic metals, the net moment's fall with pressure was within 12% of the measured one in two of them, but three times too small in YFe₂, and in 29 crystals whose d ln m/d ln V was 1 or more, another meta-GGA found no magnetic order in half, and typically differed by a factor of two in the rest."}, "notes": ["The remaining notes are on the crystal's structure and ground state.", "r²SCAN can give a metal moments that are too large, or that the real one lacks, and can choose the wrong order."], "structure": {"cell": {"a": 5.942, "b": 11.49, "c": 3.458}, "sites": [["Y", "4g", 0.1238, 0.1513, 0], ["Cr", "4g", 0.1262, 0.4173, 0], ["B", "4h", 0.0251, 0.691, 0.5], ["B", "4h", 0.113, 0.5465, 0.5], ["B", "4h", 0.1378, 0.9678, 0.5], ["B", "4h", 0.2179, 0.8155, 0.5]], "relaxed_in": "r²SCAN", "starting_structure": "a measured one from the Crystallography Open Database"}, "values": {"log_moment_slope_with_log_volume": 2.09, "hydrostatic_bulk_modulus_GPa": 202}, "ground_state": {"method": "r²SCAN", "program": "dft", "energy_above_hull_meV_per_atom": 0, "magnetic_order": "antiferromagnetic"}, "notes_on_the_results": {"notes": ["With 2% less and more volume (steps of 0.02 in ln V), and the shape and atoms relaxed, in the same magnetic order, the pressure changes by +4.20 and −3.87 GPa, which is a bulk modulus of 202 GPa. Each 1% of volume changes a by 0.30%, b by 0.30% and c by 0.40%.", "The integral of the spin density's size, which is 0.37 μB per atom, changes by −4.17% when squeezed and by +4.17% when stretched, so d ln m/d ln V is 2.09."]}, "run_times": {"this_property": ["r²SCAN relaxation in a fixed cell, 6 runs (24 atoms, 360 k-points, spin-polarised): from 45 s (2 steps) to 87 s (4 steps) on 16 vCPUs (AMD EPYC), summing to 6.7 min."]}}